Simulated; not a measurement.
{"material": "amorphous Ho₀.₇Ga₀.₃O₁.₅ on 4H-SiC", "family": "amorphous insulators on GaN and silicon carbide", "design": {"channel": "4H-SiC", "host": "Ho", "guest": "Ga", "share": 0.3, "nitrogen": 0}, "what": "one cell of amorphous Ho₀.₇Ga₀.₃O₁.₅", "formula": "Ga12Ho28O60", "method": "Quenched from the melt with the learned potential PET-MAD, which also gave the vibrations, and relaxed with its cell in r²SCAN (our DFT code). The gap with vibrations is from one snapshot, so its difference from the gap at rest is noisy. A gap is at Γ. It passes over one filled level for every 20 anions, and up to as many empty ones that are spread over fewer than ten atoms. The optical permittivity is from r²SCAN in VASP.", "check_against_measurements": {"summary": "Barriers for holes were compared with 18 photoemission values from three groups, mostly of simple oxides on GaN. A change of insulator within one group's values was 0.63 eV off, against 1.03 eV for predicting no change, but among the metal oxides alone it was hardly better than predicting no change. Barriers for electrons failed the same check (1.6 eV off, no better than no change), and oxynitrides, the interface's own dipole and the other properties are unchecked.", "properties": {"barrier for holes": {"bar": "missed, with an error in a change of 0.63 eV, where 0.5 was allowed and predicting no change gives 1.03", "least_change_taken_as_resolved": "0.65 eV"}}, "failed": {"barrier for electrons": "an error in a change of 1.63 eV, against a bar of 0.50 and 1.60 for predicting no change"}}, "known_limit": "Against 12 measured cases on GaN and SiC, ten of this method's conduction edges were within about 0.8 eV, as often high as low. MgO's was about 3 eV too low, and that of an oxide of Al and Ti 1.5 eV too high. So a change in the barrier for electrons between insulators was no better than predicting none. Where our DFT code holds a lanthanide's 4f shell in the core, it uses pslibrary's PAW files with an added f projector. That projector was set by agreement with VASP, so a repeat in VASP isn't wholly independent.", "caveats": ["The learned potential treated Ho as Y. DFT has Ho with its 4f shell in the core, so the edges leave out any 4f levels.", "By our own rule, a cell is partly crystallised if its cations' strongest Bragg peak is over half a perfect crystal's. Glassy ones have 0.15 to 0.4 of it, and some lie between.", "The hybrid's gaps of these glasses can miss those of real films by about 2 eV either way. Silica's is 9.9 eV against a measured 8.9 (Afanas'ev and Stesmans, 2000), and MgO's barriers on GaN are 2.3 eV for holes and 0.1 for electrons, against a measured 1.2 and 2.8 (Supardan and colleagues, 2019)."], "quench_ps": 14.1, "partly_crystallised": false, "density_g_cm3": 7.641, "optical_permittivity_zz": 3.727, "gap_ev": {"r2scan": 3.69, "hse06": 4.722, "dielectric_dependent_pbe0": 5.628, "dielectric_dependent_pbe0_with_vibrations": 5.314}, "cations": {"Ga": {"anions_around": 4.167, "median_bond_angstrom": 1.86}, "Ho": {"anions_around": 6.571, "median_bond_angstrom": 2.277}}, "largest_force_left_ev_angstrom": 0.021, "structure_from_learned_potential": {"lattice_angstrom": [[11.315, 0.0, 0.0], [0.0, 11.315, 0.0], [0.0, 0.0, 11.315]], "sites_fractional": [["Ga", 0.0632, 0.9021, 0.3185], ["Ga", 0.9681, 0.1407, 0.2846], ["Ga", 0.944, 0.7626, 0.7012], ["Ho", 0.2423, 0.2753, 0.2462], ["Ho", 0.7012, 0.0453, 0.2227], ["O", 0.8224, 0.7693, 0.5849], ["O", 0.5864, 0.8233, 0.5343], ["Ho", 0.6931, 0.6581, 0.8443], ["O", 0.864, 0.1216, 0.1617], ["O", 0.2041, 0.9258, 0.4065], ["O", 0.102, 0.3995, 0.126], ["O", 0.6543, 0.8337, 0.7773], ["O", 0.8135, 0.9979, 0.5787], ["Ga", 0.8737, 0.8901, 0.4685], ["O", 0.222, 0.0302, 0.7301], ["O", 0.5593, 0.4613, 0.2126], ["O", 0.5322, 0.4353, 0.9609], ["O", 0.5772, 0.1283, 0.8892], ["Ho", 0.7006, 0.4173, 0.058], ["O", 0.3479, 0.7318, 0.4223], ["Ho", 0.1847, 0.5738, 0.0479], ["O", 0.743, 0.2694, 0.6794], ["Ga", 0.4478, 0.4582, 0.8227], ["O", 0.399, 0.9058, 0.8552], ["Ho", 0.1767, 0.0314, 0.0597], ["O", 0.0071, 0.5289, 0.3716], ["Ho", 0.1621, 0.5526, 0.7516], ["Ho", 0.8724, 0.5742, 0.5156], ["O", 0.0682, 0.9, 0.1632], ["O", 0.3764, 0.1327, 0.5706], ["O", 0.3198, 0.1467, 0.9339], ["O", 0.2064, 0.2335, 0.4361], ["O", 0.0773, 0.9269, 0.9263], ["Ho", 0.0858, 0.3833, 0.4737], ["O", 0.1406, 0.6904, 0.9051], ["Ho", 0.9692, 0.788, 0.0217], ["Ho", 0.6805, 0.3402, 0.3256], ["Ho", 0.8647, 0.1909, 0.5328], ["O", 0.816, 0.3276, 0.9372], ["O", 0.2983, 0.4814, 0.8846], ["Ho", 0.009, 0.0513, 0.7896], ["O", 0.8788, 0.7483, 0.8473], ["O", 0.8135, 0.0578, 0.835], ["O", 0.3456, 0.3292, 0.0872], ["O", 0.5297, 0.5813, 0.7498], ["Ho", 0.9503, 0.2658, 0.0612], ["Ho", 0.2159, 0.8479, 0.8098], ["Ho", 0.1823, 0.0776, 0.5453], ["O", 0.9335, 0.3953, 0.5833], ["O", 0.334, 0.1, 0.2006], ["Ho", 0.5531, 0.1098, 0.4903], ["O", 0.6296, 0.2303, 0.1582], ["O", 0.0292, 0.6369, 0.6305], ["Ga", 0.98, 0.4992, 0.2146], ["O", 0.5318, 0.9762, 0.3448], ["O", 0.2712, 0.7159, 0.6721], ["O", 0.8485, 0.4058, 0.186], ["O", 0.7654, 0.8895, 0.3451], ["O", 0.9795, 0.0232, 0.398], ["Ho", 0.1655, 0.7472, 0.511], ["Ho", 0.4079, 0.0862, 0.7666], ["Ho", 0.4286, 0.5759, 0.3289], ["O", 0.5663, 0.7629, 0.9882], ["O", 0.7224, 0.4784, 0.4545], ["O", 0.3051, 0.4291, 0.3525], ["O", 0.5785, 0.7308, 0.2568], ["Ga", 0.6173, 0.8345, 0.3757], ["Ho", 0.2116, 0.3065, 0.9298], ["Ho", 0.3587, 0.9209, 0.2794], ["Ho", 0.6208, 0.4331, 0.6131], ["O", 0.0171, 0.6317, 0.1274], ["O", 0.0589, 0.8756, 0.6692], ["O", 0.3129, 0.8706, 0.0983], ["O", 0.5466, 0.2998, 0.4672], ["O", 0.4741, 0.5317, 0.5171], ["O", 0.5498, 0.9838, 0.0825], ["O", 0.0683, 0.1737, 0.9369], ["O", 0.5995, 0.0494, 0.6684], ["O", 0.3528, 0.5889, 0.1388], ["Ho", 0.3616, 0.3428, 0.5284], ["Ga", 0.6685, 0.7334, 0.1162], ["Ga", 0.4412, 0.4614, 0.0959], ["Ho", 0.6823, 0.9467, 0.9316], ["O", 0.0956, 0.1604, 0.1849], ["O", 0.7716, 0.5318, 0.7137], ["O", 0.735, 0.607, 0.0349], ["O", 0.7779, 0.8573, 0.0815], ["O", 0.2145, 0.4384, 0.6089], ["O", 0.9515, 0.2687, 0.378], ["Ga", 0.4445, 0.868, 0.0072], ["Ga", 0.6905, 0.1501, 0.7739], ["O", 0.721, 0.1552, 0.3882], ["Ga", 0.694, 0.9008, 0.6385], ["Ho", 0.4729, 0.1671, 0.0607], ["Ho", 0.4516, 0.6959, 0.6058], ["Ho", 0.891, 0.3907, 0.7702], ["O", 0.0266, 0.1616, 0.6322], ["O", 0.9962, 0.7888, 0.4153], ["O", 0.063, 0.4231, 0.8575], ["O", 0.4595, 0.3382, 0.7145]]}, "structure_after_r2scan": {"lattice_angstrom": [[11.269, -0.447, 0.097], [-0.447, 10.999, 0.111], [0.097, 0.111, 11.266]], "sites_fractional": [["Ga", 0.0593, 0.8892, 0.3181], ["Ga", 0.9778, 0.1389, 0.2806], ["Ga", 0.9391, 0.7589, 0.7023], ["Ho", 0.2592, 0.2534, 0.2591], ["Ho", 0.6987, 0.0485, 0.2217], ["O", 0.8187, 0.7623, 0.5872], ["O", 0.578, 0.8261, 0.5393], ["Ho", 0.6878, 0.6512, 0.8458], ["O", 0.8672, 0.1301, 0.1643], ["O", 0.2036, 0.9013, 0.3991], ["O", 0.1068, 0.4241, 0.114], ["O", 0.654, 0.8289, 0.7847], ["O", 0.8089, 0.0015, 0.5763], ["Ga", 0.8718, 0.8893, 0.473], ["O", 0.2127, 0.0481, 0.7405], ["O", 0.5695, 0.4645, 0.2082], ["O", 0.5508, 0.4562, 0.9519], ["O", 0.5728, 0.1349, 0.8954], ["Ho", 0.7098, 0.4249, 0.0619], ["O", 0.3516, 0.7185, 0.4099], ["Ho", 0.1983, 0.6299, 0.0676], ["O", 0.7448, 0.2764, 0.6732], ["Ga", 0.455, 0.4477, 0.8177], ["O", 0.3838, 0.9147, 0.8648], ["Ho", 0.1654, 0.0323, 0.0518], ["O", 0.0469, 0.5435, 0.3742], ["Ho", 0.1708, 0.5468, 0.7564], ["Ho", 0.8897, 0.5814, 0.5059], ["O", 0.043, 0.9116, 0.1642], ["O", 0.3747, 0.1183, 0.5701], ["O", 0.3136, 0.1582, 0.9411], ["O", 0.2101, 0.2209, 0.4466], ["O", 0.066, 0.9148, 0.9254], ["Ho", 0.104, 0.3821, 0.4725], ["O", 0.17, 0.6829, 0.8947], ["Ho", 0.934, 0.7915, 0.0332], ["Ho", 0.6806, 0.3412, 0.3237], ["Ho", 0.8679, 0.1997, 0.5299], ["O", 0.8143, 0.3373, 0.9352], ["O", 0.3088, 0.4722, 0.8754], ["Ho", 0.0035, 0.0554, 0.7938], ["O", 0.8761, 0.7398, 0.8513], ["O", 0.806, 0.0641, 0.8386], ["O", 0.3605, 0.325, 0.0999], ["O", 0.5313, 0.5784, 0.7342], ["Ho", 0.9492, 0.278, 0.0526], ["Ho", 0.2037, 0.8526, 0.7962], ["Ho", 0.1698, 0.058, 0.5522], ["O", 0.9433, 0.3988, 0.5755], ["O", 0.3269, 0.0795, 0.1986], ["Ho", 0.5513, 0.1009, 0.4963], ["O", 0.6316, 0.23, 0.1557], ["O", 0.027, 0.6312, 0.6463], ["Ga", 0.9976, 0.5049, 0.2175], ["O", 0.5307, 0.9741, 0.3459], ["O", 0.2663, 0.7303, 0.6537], ["O", 0.8558, 0.4139, 0.1877], ["O", 0.767, 0.8929, 0.3461], ["O", 0.9919, 0.0182, 0.3989], ["Ho", 0.1679, 0.7121, 0.4891], ["Ho", 0.4008, 0.1046, 0.7705], ["Ho", 0.4366, 0.5673, 0.3236], ["O", 0.5508, 0.7531, 0.9882], ["O", 0.7366, 0.4779, 0.45], ["O", 0.3036, 0.42, 0.3561], ["O", 0.5715, 0.7325, 0.2601], ["Ga", 0.6151, 0.8356, 0.3805], ["Ho", 0.208, 0.3196, 0.9603], ["Ho", 0.361, 0.9006, 0.2751], ["Ho", 0.6271, 0.4367, 0.607], ["O", 0.0194, 0.6533, 0.1369], ["O", 0.0482, 0.8901, 0.6679], ["O", 0.2903, 0.8257, 0.1051], ["O", 0.5446, 0.294, 0.4627], ["O", 0.4848, 0.5238, 0.5071], ["O", 0.5249, 0.9711, 0.0896], ["O", 0.0631, 0.1679, 0.9443], ["O", 0.5946, 0.0485, 0.6777], ["O", 0.3686, 0.5887, 0.1364], ["Ho", 0.3662, 0.3341, 0.5308], ["Ga", 0.6536, 0.7381, 0.1161], ["Ga", 0.454, 0.468, 0.0879], ["Ho", 0.6581, 0.9511, 0.9313], ["O", 0.1047, 0.1752, 0.1747], ["O", 0.7708, 0.5347, 0.7124], ["O", 0.7453, 0.6273, 0.0429], ["O", 0.7583, 0.8796, 0.082], ["O", 0.2357, 0.4638, 0.5967], ["O", 0.9693, 0.2709, 0.3723], ["Ga", 0.4237, 0.8485, 0.0082], ["Ga", 0.6899, 0.1578, 0.7778], ["O", 0.7222, 0.159, 0.388], ["Ga", 0.6867, 0.9046, 0.6455], ["Ho", 0.4678, 0.1602, 0.0628], ["Ho", 0.4415, 0.6832, 0.5974], ["Ho", 0.8915, 0.4028, 0.7624], ["O", 0.0253, 0.1614, 0.6276], ["O", 0.9842, 0.773, 0.4205], ["O", 0.0626, 0.4076, 0.8535], ["O", 0.4631, 0.3207, 0.7151]]}, "run_times": ["r²SCAN and HSE06 on the channel's crystal in our DFT code (8 atoms): 8 s on 16 vCPUs (Intel Xeon).", "melt, quench and vibrations of the glass with PET-MAD, 6 runs (100 atoms): 2,254 to 2,942 s each on 4 vCPUs (AMD EPYC).", "r²SCAN relaxation of the glass in our DFT code, 6 runs (100 atoms): 134 to 312 s each on 16 vCPUs (AMD EPYC, Intel Xeon).", "levels of the glass in our DFT code, once with HSE06 and twice with dielectric-dependent PBE0, 6 runs (100 atoms): 242 to 301 s each on 16 vCPUs (AMD EPYC).", "melt and quench of the insulator on the channel with PET-MAD, 10 runs (280 atoms): 813 to 2,110 s each on 16 vCPUs (AMD EPYC, Intel Xeon).", "r²SCAN relaxation of the stack in our DFT code, 10 runs (376 atoms): 216 to 503 s each on 16 vCPUs (AMD EPYC, Intel Xeon)."]}